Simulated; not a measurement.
{"formula": "Ir6Sn5B2", "space_group": "P-62m", "property": "phonon spectrum", "method": {"name": "harmonic phonons by finite displacements in r²SCAN", "program": "The DFT code for the forces and phonopy 4.13 for the interpolation, with our own scripts for the force constants and sums", "known_error": "In our tests on crystals that r²SCAN makes metals without moments, the entropy at 298 K was typically 2% from the measured one and at worst 13% too low (13 crystals), the highest optical frequency at Γ, without any longitudinal shift, typically 4% and at worst 14% (14), and the zone's boundary wasn't tested."}, "notes": ["The force constants are from frozen waves at 4 distinct wavevectors, on a superlattice that is at least 11 Å across.", "The electrons are smeared by 0.15 eV, which weakens any anomaly that comes from the Fermi surface.", "The sums over the modes are given whether or not the crystal survives to each temperature, and leave out anharmonicity, thermal expansion and the electrons' part.", "The k-points can move a metal's low modes far: in our tests a denser mesh raised one by half in one metal, and made a large imaginary one real in another.", "An instability that the Fermi surface causes between the calculated wavevectors could be missed, as could a weak one to a uniform strain.", "The Debye temperature is that of a Debye spectrum with the same mean frequency, and can lie far from the usual one, which rests on the sound waves.", "The dispersion's lines are in the reciprocal axes of the conventional cell, and run from Γ up to the wave that doubles the primitive cell. A point with * is interpolated, which is least sure for the lowest branches, and can make a real mode imaginary.", "The values leave out spin–orbit coupling."], "structure": {"cell": {"a": 6.645, "c": 5.611}, "sites": [["Ir", "6i", 0.2536, 0, 0.2456], ["Sn", "2c", "1/3", "2/3", 0], ["Sn", "3g", 0.597, 0, 0.5], ["B", "1a", 0, 0, 0], ["B", "1b", 0, 0, 0.5]], "relaxed_in": "r²SCAN", "starting_structure": "a measured one from the Crystallography Open Database"}, "values": {"has_imaginary_modes": false, "highest_frequency_cm-1": 659, "optical_frequencies_at_gamma_cm-1": [53, 53, 85, 85, 95, 95, 98, 100, 111, 113, 113, 113, 127, 127, 131, 131, 131, 150, 152, 152, 156, 156, 158, 173, 186, 186, 203, 221, 222, 222, 470, 470, 498, 555, 555, 659], "frequencies_at_zone_boundary_cm-1": {"M": [41, 67, 68, 70, 73, 77, 80, 87, 96, 99, 104, 108, 113, 118, 119, 119, 122, 124, 136, 138, 139, 142, 148, 150, 154, 162, 170, 187, 194, 198, 213, 220, 238, 471, 478, 497, 555, 561, 654], "A": [46, 46, 61, 61, 89, 99, 99, 105, 117, 117, 118, 120, 126, 126, 131, 131, 131, 131, 131, 135, 144, 154, 154, 154, 154, 157, 162, 163, 163, 190, 212, 215, 215, 496, 496, 507, 507, 549, 653], "L": [67, 73, 79, 79, 85, 88, 88, 97, 100, 102, 102, 109, 117, 125, 127, 132, 136, 138, 141, 142, 145, 149, 153, 156, 160, 164, 165, 165, 169, 180, 210, 214, 222, 498, 498, 507, 509, 542, 651]}, "dispersion_cm-1": {"(ζ, 0, 0)": {"ζ = 0": [0, 0, 0, 53, 53, 85, 85, 95, 95, 98, 100, 111, 113, 113, 113, 127, 127, 131, 131, 131, 150, 152, 152, 156, 156, 158, 173, 186, 186, 203, 221, 222, 222, 470, 470, 498, 555, 555, 659], "ζ = 1/4*": [25, 39, 61, 66, 74, 77, 81, 89, 94, 99, 103, 105, 109, 110, 118, 120, 127, 129, 132, 135, 144, 150, 151, 152, 155, 167, 168, 187, 189, 199, 216, 221, 232, 471, 474, 497, 555, 558, 657], "ζ = 1/2": [41, 67, 68, 70, 73, 77, 80, 87, 96, 99, 104, 108, 113, 118, 119, 119, 122, 124, 136, 138, 139, 142, 148, 150, 154, 162, 170, 187, 194, 198, 213, 220, 238, 471, 478, 497, 555, 561, 654]}, "(ζ, ζ, 0)": {"ζ = 0": [0, 0, 0, 53, 53, 85, 85, 95, 95, 98, 100, 111, 113, 113, 113, 127, 127, 131, 131, 131, 150, 152, 152, 156, 156, 158, 173, 186, 186, 203, 221, 222, 222, 470, 470, 498, 555, 555, 659], "ζ = 1/3*": [44, 72, 72, 72, 74, 81, 81, 82, 82, 109, 109, 109, 115, 115, 116, 119, 119, 132, 134, 134, 138, 146, 146, 153, 153, 161, 164, 192, 192, 199, 215, 215, 240, 475, 475, 497, 558, 558, 653], "ζ = 1/2": [41, 67, 68, 70, 73, 77, 80, 87, 96, 99, 104, 108, 113, 118, 119, 119, 122, 124, 136, 138, 139, 142, 148, 150, 154, 162, 170, 187, 194, 198, 213, 220, 238, 471, 478, 497, 555, 561, 654]}, "(0, 0, ζ)": {"ζ = 0": [0, 0, 0, 53, 53, 85, 85, 95, 95, 98, 100, 111, 113, 113, 113, 127, 127, 131, 131, 131, 150, 152, 152, 156, 156, 158, 173, 186, 186, 203, 221, 222, 222, 470, 470, 498, 555, 555, 659], "ζ = 1/4*": [27, 27, 62, 62, 80, 95, 95, 97, 102, 110, 110, 115, 115, 115, 118, 127, 127, 131, 131, 131, 142, 142, 145, 160, 160, 160, 170, 179, 179, 198, 217, 219, 219, 476, 476, 523, 538, 538, 657], "ζ = 1/2": [46, 46, 61, 61, 89, 99, 99, 105, 117, 117, 118, 120, 126, 126, 131, 131, 131, 131, 131, 135, 144, 154, 154, 154, 154, 157, 162, 163, 163, 190, 212, 215, 215, 496, 496, 507, 507, 549, 653]}}, "density_of_states": {"bin_width_cm-1": 40, "percent_of_modes": [1, 11, 24, 29, 12, 8, 0, 0, 0, 0, 0, 3, 5, 5, 0, 0, 3]}, "mean_frequency_cm-1": 193, "mean_frequency_by_element_cm-1": {"Ir": 128, "Sn": 138, "B": 527}, "debye_temperature_of_the_mean_frequency_K": 370, "widest_gap_cm-1": 230, "branch_groups": [{"branches": 30, "range_cm-1": [0, 203], "kinetic_energy_percent": {"Ir": 57, "Sn": 43}}, {"branches": 3, "range_cm-1": [210, 240], "kinetic_energy_percent": {"Sn": 71, "Ir": 28}}, {"branches": 5, "range_cm-1": [470, 561], "kinetic_energy_percent": {"B": 98}}, {"branches": 1, "range_cm-1": [650, 659], "kinetic_energy_percent": {"B": 99}}], "zero_point_energy_meV_per_atom": 35.9, "vibrational_free_energy_meV_per_atom": {"50 K": 35, "100 K": 31, "200 K": 11, "298 K": -19, "600 K": -153, "1000 K": -389}, "vibrational_entropy_J_per_K_mol_atoms": {"50 K": 3.8, "100 K": 12.2, "200 K": 25.0, "298 K": 33.7, "600 K": 50.2, "1000 K": 62.7}, "isochoric_heat_capacity_J_per_K_mol_atoms": {"50 K": 8.2, "100 K": 15.8, "200 K": 20.8, "298 K": 22.6, "600 K": 24.3, "1000 K": 24.7}, "isochoric_specific_heat_at_298_K_J_per_g_K": 0.166, "mean_on_site_force_constant_N_per_m": {"Ir": 218, "Sn": 148, "B": 181}, "rms_displacement_along_one_axis_at_298_K_Å": {"Ir": 0.064, "Sn": 0.07, "B": 0.073}, "rms_displacement_along_one_axis_at_0_K_Å": {"Ir": 0.029, "Sn": 0.034, "B": 0.057}, "rms_displacement_by_axis_at_298_K_Å": {"Ir": {"c": 0.058, "perpendicular to c": 0.067}, "Sn": {"c": 0.077, "perpendicular to c": 0.066}, "B": {"c": 0.069, "perpendicular to c": 0.075}}}, "ground_state": {"method": "r²SCAN", "program": "dft", "energy_above_hull_meV_per_atom": 0, "magnetic_order": "none"}, "notes_on_the_results": {"notes": ["The zone's boundary is listed only where a wave doubles the cell. The softest mode there has 87% of its kinetic energy on Ir and 12% on Sn, and moves the atoms mostly along c."]}, "run_times": {"this_property": ["r²SCAN single point (13 atoms, 640 k-points): 45 s on 4 vCPUs (AMD EPYC).", "r²SCAN single point, 40 runs: from 41 s (13 atoms, 640 k-points) to 5.0 min (26 atoms, 320 k-points) on 16 vCPUs, summing to 76 min.", "phonopy, phonon spectrum and thermal properties from given force constants (13 atoms): 2 s on 4 vCPUs (AMD EPYC).", "phonopy, phonon density of states from given force constants (13 atoms): 1 s on 4 vCPUs (AMD EPYC).", "phonopy, phonon dispersion from given force constants (13 atoms): 1 s on 4 vCPUs (AMD EPYC).", "Together these used 20 vCPU-hours."]}}